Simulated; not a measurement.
{"series": "Knocking In, kicked with one shared ligand, off bixbyite In₂O₃, along the normal", "what_changes": "the face and its ending, and with them the slab", "about": "These values are gathered from the members' own records, and the series may have further members that aren't given here. A pair of members is compared in the methods that have both. The methods disagree on it if two put it in opposite orders, each by more than any stated margin, and it's otherwise too close to tell if one is within that margin. Signs are counted likewise. A percentage is null where the mean size is within the margin. Agreement between methods doesn't show that they're right.", "quantities": [{"quantity": "the least kick that takes it off, in eV", "methods_and_checks": ["Molecular dynamics in r²SCAN in VASP, on few k-points, with each threshold found to within 3%. Where surfaces are compared, each has one site, chosen for its few bonds to the host, and beside a foreign atom if any is. It needn't be the easiest site. A group's atoms all get the same velocity, and the threshold for a recoil of just one of them could be quite different. A sample was searched again in other functionals. Three thresholds in r²SCAN were checked against electron-beam damage. A threshold's largest part is the energy to free an atom, which was checked by 24 elements' cohesive energies, without zero-point or spin–orbit terms. In r²SCAN those are a mean of 0.36 eV (6%) off, and the differences between elements 0.51 eV (25%), of which 94% have the right sign. The three thresholds meet the marks that were set beforehand, and those differences miss theirs, of 20%. Neither check has a surface of this sort, so it's unchecked."], "members": [{"member": "fluorinated bixbyite In₂O₃(111), with 10.1 F per nm²: InF from atom 104, with 6 bonds to F, In and O", "note": "InF₄ leaves. Its own record lists doubts.", "r²SCAN": 11.7}, {"member": "fluorinated bixbyite In₂O₃(111), with 3.4 bridging F per nm²: InF from atom 101, with 7 bonds to F, In and O", "note": "InF₃ leaves.", "r²SCAN": 12.6}]}, {"quantity": "the frozen removal energy, in eV", "methods_and_checks": ["In VASP, on few k-points. The energy to take the kicked atoms far away with every atom frozen, theirs and the slab's, as single points on the r²SCAN structure. The slab and the free atoms are each neutral, and each the lowest that a few starting spins led to. The other methods start from r²SCAN's electronic states, and only rVV10 has long-range dispersion. Nothing relaxes, so it's more than a desorption energy. It can't be measured."], "members": [{"member": "fluorinated bixbyite In₂O₃(111), with 10.1 F per nm²: InF from atom 104, with 6 bonds to F, In and O", "note": "Its own record lists doubts.", "r²SCAN": 9.66, "r²SCAN+rVV10": 10.02, "PBEsol": 9.01, "RPBE": 7.24, "HSE06": 9.65}, {"member": "fluorinated bixbyite In₂O₃(111), with 3.4 bridging F per nm²: InF from atom 101, with 7 bonds to F, In and O", "r²SCAN": 9.99, "r²SCAN+rVV10": 10.39, "PBEsol": 9.56, "RPBE": 7.45, "HSE06": 9.91}], "agreement": {"margin": 0.1, "all methods": {"on_each_member's_sign": {"agree": 2, "disagree": 0}, "on_each_pair's_order": {"agree": 1, "disagree": 0}}, "r²SCAN+rVV10 against r²SCAN": {"on_each_member's_sign": {"agree": 2, "disagree": 0}, "on_each_pair's_order": {"agree": 1, "disagree": 0}, "mean_difference": 0.38, "mean_absolute_difference_as_percent_of_the_mean_size": 3.9, "mean_absolute_difference_in_changes_between_members_as_percent_of_their_mean_size": 12.1}, "PBEsol against r²SCAN": {"on_each_member's_sign": {"agree": 2, "disagree": 0}, "on_each_pair's_order": {"agree": 1, "disagree": 0}, "mean_difference": -0.54, "mean_absolute_difference_as_percent_of_the_mean_size": 5.5, "mean_absolute_difference_in_changes_between_members_as_percent_of_their_mean_size": 66.7}, "RPBE against r²SCAN": {"on_each_member's_sign": {"agree": 2, "disagree": 0}, "on_each_pair's_order": {"agree": 1, "disagree": 0}, "mean_difference": -2.48, "mean_absolute_difference_as_percent_of_the_mean_size": 25.2, "mean_absolute_difference_in_changes_between_members_as_percent_of_their_mean_size": 36.4}, "HSE06 against r²SCAN": {"on_each_member's_sign": {"agree": 2, "disagree": 0}, "on_each_pair's_order": {"agree": 1, "disagree": 0}, "mean_difference": -0.045, "mean_absolute_difference_as_percent_of_the_mean_size": 0.5, "mean_absolute_difference_in_changes_between_members_as_percent_of_their_mean_size": 21.2}}}]}